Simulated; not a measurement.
{"formula": "Ca2Pd5Cu2Ge", "space_group": "P4/mbm", "property": "plasma frequency and Fermi velocity", "method": {"name": "r²SCAN", "program": "The DFT code and BoltzTraP2 26.3.1", "known_error": "In our tests on 28 metals, its plasma frequencies missed the measured ones by 13% in the median and were mostly too high, most of all in the magnets Fe and FeSn, at 1.7 and 2.6 times the measured."}, "notes": ["BoltzTraP2 interpolated the bands from 1088 irreducible k-points. The sums over the Fermi surface are at 300 K, without spin–orbit coupling. The plasma frequency is Drude's, unscreened. All electrons are taken to have one mean free path λ, which isn't calculated. Correlations that make electrons heavier are left out."], "values": {"plasma_frequency_eV": 3.53, "rms_fermi_velocity_1e5_m_per_s": 4.96, "resistivity_times_mean_free_path_1e-16_ohm_m2": 20.9, "lowest_plasma_frequency_eV": 2.93, "highest_plasma_frequency_eV": 4.5, "resistivity_times_mean_free_path_along_best_axis_1e-16_ohm_m2": 14.4, "resistivity_times_mean_free_path_along_worst_axis_1e-16_ohm_m2": 26.9}, "structure": {"cell": {"a": 9.476, "c": 3.698}, "sites": [["Ca", "4g", 0.1732, 0.6732, 0], ["Pd", "2c", 0, 0.5, 0.5], ["Pd", "8j", 0.0638, 0.2007, 0.5], ["Cu", "4g", 0.373, 0.873, 0], ["Ge", "2a", 0, 0, 0]], "relaxed_in": "r²SCAN", "starting_structure": "a calculated one from the Alexandria database"}, "ground_state": {"method": "r²SCAN", "program": "dft", "energy_above_hull_meV_per_atom": 67, "magnetic_order": "none"}, "notes_on_the_results": {"notes": ["The plasma frequency is 2.93 eV in the ab plane and 4.50 along c, with a root mean square of 3.53. On their own k-mesh, these sums have 0.32 states per eV and atom at the Fermi level.", "The resistivity times λ is 26.9 × 10⁻¹⁶ Ω m² in the ab plane and 14.4 along c, with a harmonic mean of 20.9."]}, "run_times": {"this_property": ["r²SCAN single point with band energies, 10 runs (20 atoms, 126 k-points): from 23 s (bands at 36 k-points) to 1.9 min (bands at 320 k-points) on 16 vCPUs, summing to 13 min.", "BoltzTraP2, band interpolation and Boltzmann transport, 5 runs (20 atoms): from 3 s (7 bands, 36 irreducible k-points) to 10 s (8 bands, 1,088 irreducible k-points) on 4 vCPUs (AMD EPYC), summing to 30 s.", "Together these used 3.4 vCPU-hours."]}}